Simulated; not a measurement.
{"material": "amorphous W₈₀Ni₂₀", "family": "amorphous metals", "design": {"base": "W", "second": "Ni", "second_percent": 20, "third": null, "third_percent": 0, "fourth": null, "fourth_percent": 0}, "nominal_atomic_percent": {"Ni": 20.0, "W": 80.0}, "method": "One cell of this glass, which learned potentials quenched from the melt and DFT then relaxed. One cell's values scatter about the glass's. So fast a quench leaves more disorder than a real glass has, and the composition may really crystallise or unmix. VASP then calculated the cells in r²SCAN at one k-point, without spin. A cell counts as relaxed if no force is over 0.15 eV/Å. For the moduli, our DFT code relaxed the atoms of this cell further, to a tolerance of 0.01 eV/Å, in r²SCAN at one k-point, at VASP's volume and with spin treated as in VASP. No atom moved by more than 0.03 Å. Our DFT code then relaxed the atoms again under each of six strains, at ±1%. A cell gives no moduli if an atom then moves by over 0.15 Å. One k-point is coarse for a metal, so a finer mesh could move the moduli either way. The moduli are Voigt's averages, an upper bound. Neighbours are counted within the mean of their solid-angle shells, and their means are over the atoms. The mean bond length averages each kind of bond's median. The formation energy is from the elements' crystals and molecules, whose runs had their own cutoff and k-meshes, with no correction.", "check_against_measurements": {"summary": "Against measurements on amorphous metals, this method's mean error, and its root-mean-square error in a change, were: density 3% high and 9% (31 cases); Young's modulus 9% low and 17% (58 cases, and 2 with no value). Over amorphous materials of all sorts, they were 1% high and 2% for 50 bond lengths, and 1% high and 13% for 53 coordination numbers. No formation energy or thermal conductivity was compared. Magnetisations were compared almost only for alloys rich in Fe, Co and Ni. The spins start parallel, so a dilute alloy can keep a moment here and really be no ferromagnet, as Co₄₅Y₅₅ did, with 0.12 T. Moduli for which DFT relaxed the atoms under strain, as here, weren't compared with measurements. In those that were, a learned potential proposed how the atoms shift, which relaxes them less fully, and so gives stiffer values. So this record's method is probably further below measured moduli, on average, than that comparison shows.", "properties": {"density": {"bar": "missed, with an error in a change of 9%, against a bar of 5.5% and 80% for predicting no change", "least_change_taken_as_resolved": "10%"}, "Young's modulus": {"bar": "unchecked", "least_change_taken_as_resolved": "22%"}}}, "atoms_in_the_cell": {"Ni": 20, "W": 80}, "density_g_per_cm3": 17.369, "youngs_modulus_gpa": 191.214, "mean_coordination": 12.72, "mean_bond_length_angstrom": 2.808, "formation_energy_ev_per_atom": 0.323, "bulk_modulus_gpa": 276.336, "shear_modulus_gpa": 69.046, "failures": [], "structure_from_the_learned_potential": {"cubic_cell_side_angstrom": 11.487, "positions_angstrom": {"Ni": [[11.352, 6.004, 1.31], [7.684, 1.935, 9.639], [9.385, 3.519, 9.95], [1.164, 4.473, 5.809], [9.569, 1.131, 11.121], [4.823, 2.478, 4.47], [10.954, 8.934, 7.748], [2.907, 11.18, 1.215], [7.006, 7.106, 10.484], [8.759, 8.978, 2.726], [9.693, 6.883, 6.986], [3.718, 8.554, 9.668], [4.28, 3.943, 8.869], [0.239, 2.731, 0.437], [7.648, 5.816, 5.296], [7.755, 0.583, 6.652], [11.423, 4.879, 10.614], [0.177, 11.416, 4.919], [0.05, 6.626, 8.825], [6.123, 0.188, 8.586]], "W": [[9.964, 4.593, 5.419], [0.745, 6.967, 6.365], [4.015, 10.003, 5.026], [7.266, 3.204, 5.592], [11.296, 8.421, 2.224], [8.811, 8.696, 9.758], [3.983, 6.073, 2.636], [5.153, 2.1, 10.577], [3.868, 1.394, 8.338], [8.158, 11.456, 1.99], [9.74, 2.056, 1.937], [8.09, 4.117, 3.165], [11.296, 7.873, 10.93], [2.936, 2.068, 1.011], [10.74, 8.74, 4.917], [2.444, 5.569, 7.976], [3.821, 3.423, 6.347], [1.964, 4.542, 1.395], [1.665, 8.488, 8.619], [11.044, 4.425, 7.952], [0.868, 6.048, 3.739], [2.635, 3.551, 3.752], [2.451, 8.009, 4.238], [1.763, 2.851, 7.883], [3.824, 7.864, 7.034], [6.888, 1.579, 3.486], [8.833, 11.305, 8.971], [5.34, 7.537, 4.931], [8.277, 4.747, 7.614], [8.655, 9.381, 7.18], [1.705, 10.272, 3.213], [9.273, 2.358, 7.404], [3.815, 10.388, 7.848], [4.374, 4.641, 11.424], [4.829, 6.412, 9.349], [6.644, 5.534, 0.89], [6.133, 9.139, 9.247], [1.964, 9.431, 11.273], [11.169, 3.884, 3.12], [7.338, 2.573, 0.603], [6.765, 7.219, 2.805], [2.61, 0.885, 5.602], [1.025, 1.557, 3.049], [5.038, 3.236, 2.03], [9.629, 9.982, 0.394], [7.086, 7.192, 7.767], [10.364, 11.428, 6.896], [1.309, 0.041, 7.849], [3.219, 5.773, 5.325], [6.318, 10.138, 3.587], [5.589, 4.793, 4.144], [4.277, 9.172, 2.304], [2.11, 6.414, 10.566], [3.922, 0.631, 3.308], [10.573, 10.954, 2.814], [1.554, 9.655, 6.104], [11.203, 1.863, 9.274], [11.266, 10.566, 9.847], [2.157, 3.59, 10.281], [9.574, 6.381, 3.29], [9.492, 1.763, 4.547], [2.174, 0.829, 10.284], [5.386, 0.726, 6.012], [8.957, 7.166, 0.797], [9.391, 4.515, 0.795], [9.218, 6.034, 9.737], [8.051, 8.129, 5.027], [7.18, 11.343, 10.916], [6.206, 9.725, 6.523], [0.406, 0.238, 0.693], [2.14, 7.482, 1.488], [6.844, 9.113, 0.792], [4.431, 10.763, 10.617], [6.247, 2.662, 7.896], [5.51, 5.298, 6.973], [0.173, 2.254, 5.925], [5.512, 0.338, 1.349], [4.688, 7.613, 0.264], [8.612, 10.719, 4.757], [6.775, 4.513, 9.871]]}}, "structure_relaxed_by_dft": {"cubic_cell_side_angstrom": 11.494, "positions_angstrom": {"Ni": [[11.365, 5.988, 1.208], [7.667, 1.973, 9.684], [9.384, 3.565, 9.859], [1.125, 4.448, 5.73], [9.556, 1.181, 11.116], [4.812, 2.466, 4.491], [10.897, 8.847, 7.818], [2.883, 11.173, 1.231], [6.963, 6.981, 10.651], [8.751, 8.955, 2.693], [9.662, 6.873, 6.819], [3.732, 8.581, 9.674], [4.305, 3.952, 8.871], [0.279, 2.836, 0.466], [7.645, 5.793, 5.299], [7.751, 0.54, 6.593], [0.002, 4.826, 10.501], [0.131, 11.412, 4.905], [0.058, 6.651, 8.873], [6.134, 0.153, 8.592]], "W": [[9.909, 4.553, 5.404], [0.757, 6.969, 6.37], [3.965, 10.028, 5.038], [7.23, 3.17, 5.625], [11.23, 8.321, 2.276], [8.74, 8.712, 9.775], [4.003, 6.073, 2.618], [5.137, 2.12, 10.591], [3.866, 1.385, 8.309], [8.2, 11.442, 1.966], [9.782, 2.036, 1.939], [8.137, 3.98, 3.222], [11.308, 7.972, 10.991], [2.986, 2.097, 1.02], [10.759, 8.68, 4.898], [2.445, 5.576, 7.928], [3.851, 3.46, 6.358], [2.017, 4.642, 1.396], [1.647, 8.488, 8.596], [11.05, 4.484, 7.893], [0.855, 6.065, 3.673], [2.656, 3.568, 3.698], [2.438, 8.0, 4.249], [1.77, 2.91, 7.901], [3.829, 7.865, 7.024], [6.873, 1.463, 3.535], [8.812, 11.366, 8.941], [5.342, 7.541, 4.918], [8.269, 4.75, 7.591], [8.65, 9.379, 7.18], [1.662, 10.281, 3.23], [9.264, 2.335, 7.398], [3.832, 10.374, 7.851], [4.557, 4.7, 11.438], [4.755, 6.407, 9.311], [6.84, 5.237, 1.279], [6.129, 9.109, 9.333], [1.987, 9.496, 11.178], [11.167, 3.888, 3.118], [7.331, 2.568, 0.647], [6.656, 7.403, 2.675], [2.557, 0.859, 5.618], [1.041, 1.553, 3.073], [5.078, 3.17, 2.076], [9.687, 9.992, 0.372], [7.117, 7.182, 7.862], [10.387, 11.374, 6.924], [1.328, 0.101, 7.892], [3.208, 5.763, 5.289], [6.326, 10.134, 3.629], [5.589, 4.799, 4.176], [4.275, 9.173, 2.378], [2.14, 6.473, 10.522], [3.918, 0.616, 3.335], [10.613, 10.924, 2.766], [1.52, 9.666, 6.136], [11.195, 1.932, 9.286], [11.244, 10.643, 9.825], [2.271, 3.644, 10.314], [9.441, 6.299, 3.129], [9.48, 1.732, 4.569], [2.171, 0.888, 10.324], [5.373, 0.685, 6.025], [8.954, 7.163, 0.712], [9.471, 4.468, 0.677], [9.236, 6.072, 9.668], [8.028, 8.105, 4.995], [7.17, 11.383, 10.915], [6.198, 9.704, 6.557], [0.413, 0.337, 0.701], [2.152, 7.521, 1.426], [6.823, 9.216, 0.784], [4.384, 10.828, 10.59], [6.241, 2.634, 7.904], [5.527, 5.338, 6.964], [0.149, 2.232, 5.996], [5.486, 0.314, 1.342], [4.671, 7.576, 0.281], [8.677, 10.668, 4.751], [6.773, 4.55, 9.824]]}}, "run_times": ["tight r²SCAN relaxation in our DFT code, 6 runs (100 atoms): 31 to 48 s each on 16 vCPUs (AMD EPYC, Intel Xeon).", "r²SCAN relaxations in our DFT code at a strain of each sign, 19 runs (100 atoms): 66 to 240 s each on 16 vCPUs (AMD EPYC, Intel Xeon)."]}